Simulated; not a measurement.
{"material": "amorphous Si₈₁B₁₉ oxynitride with 50% N", "family": "silicate glasses and oxynitrides", "design": {"base": "Si", "second": "B", "second_percent": 19, "third": null, "third_percent": 0, "fourth": null, "fourth_percent": 0, "nitrogen": 50}, "nominal_atomic_percent": {"B": 7.53, "N": 30.19, "O": 30.19, "Si": 32.09}, "method": "One cell of this glass, which learned potentials quenched from the melt and DFT then relaxed. One cell's values scatter about the glass's. Springs kept the hot anions from pairing. So fast a quench leaves more disorder than a real glass has, and the composition may really crystallise or unmix. VASP then calculated the cells in r²SCAN+rVV10 at one k-point, without spin. A learned potential proposes how the ions follow a strain or a field, and directions in which it slides are pinned. That can leave one cell's modulus a fifth too high. The moduli are Voigt's averages, an upper bound. Neighbours are counted within 1.32 times the cation's usual distance to its three nearest anions, and their means are over the cations. The mean bond length averages each kind of bond's median. The formation energy is from the elements' crystals and molecules, with no correction. The electrons' responses are plain r²SCAN's. The spectrum is of independent electrons on a finer mesh, with the empty bands raised by HSE06's shift. Tauc's line is fitted where α is 30,000 to 200,000 per cm, and no gap is given where it ends well below the cells' lowest transitions. The index is at 633 nm, from ε∞ in a finite field, with that spectrum's dispersion.", "check_against_measurements": {"summary": "Against measurements on dense films and bulk glasses of oxides and oxynitrides, this method's mean error, and its root-mean-square error in a change, were: density 1% low and 5% (45 cases); Young's modulus 18% low and 21% (29 cases); index 1% high and 3% (34 cases); dielectric constant κ 3% low and 37% (76 cases); Tauc gap 13% low and 23% (31 cases, and 1 with no value). Over amorphous materials of all sorts, they were 1% high and 2% for 50 bond lengths, and 1% high and 13% for 53 coordination numbers. No formation energy or thermal conductivity was compared.", "properties": {"density": {"bar": "met", "least_change_taken_as_resolved": "12%"}, "Young's modulus": {"bar": "missed, with an error in a change of 21% (23% among films), against a bar of 11% and 64% for predicting no change", "least_change_taken_as_resolved": "26%"}, "refractive index": {"bar": "missed, with an error in a change of 4.1% among films, against a bar of 3.5% and 19% for predicting no change", "least_change_taken_as_resolved": "7%"}, "dielectric constant κ": {"bar": "missed, with an error in a change of 37% (45% among films), against a bar of 15% and 90% for predicting no change", "least_change_taken_as_resolved": "57%"}, "Tauc gap": {"bar": "missed, with an error in a change of 23%, against a bar of 9% and 39% for predicting no change", "least_change_taken_as_resolved": "26%"}, "mean bond length": {"bar": "missed, with an error in a change of 2.7% among films, against a bar of 2% and 22% for predicting no change", "least_change_taken_as_resolved": "4%"}, "mean coordination number": {"bar": "missed, with an error in a change of 13% (15% among films), against a bar of 10% and 69% for predicting no change", "least_change_taken_as_resolved": "17%"}}}, "caution": "Some of these results are doubtful; see the notes after them.", "atoms_in_the_cell": {"B": 7, "N": 31, "O": 30, "Si": 33}, "density_g_per_cm3": 2.624, "youngs_modulus_gpa": 134.868, "mean_coordination": 3.875, "mean_bond_length_angstrom": 1.662, "formation_energy_ev_per_atom": -1.822, "static_dielectric_constant": 5.658, "refractive_index": 1.75, "tauc_gap_ev": 5.379, "bulk_modulus_gpa": 91.663, "shear_modulus_gpa": 53.742, "electronic_dielectric_constant": 3.001, "hse06_gap_between_levels_at_gamma_ev": 4.797, "failures": [], "structure_from_the_learned_potential": {"cubic_cell_side_angstrom": 10.679, "positions_angstrom": {"B": [[1.13, 3.997, 9.489], [7.649, 8.971, 4.967], [8.791, 1.324, 0.691], [2.153, 5.914, 2.207], [0.904, 10.506, 0.382], [0.273, 5.949, 4.121], [6.406, 3.97, 2.101]], "N": [[1.291, 5.412, 3.195], [5.208, 1.018, 6.974], [9.8, 2.942, 3.395], [5.173, 3.415, 5.48], [3.986, 3.055, 0.267], [3.273, 5.365, 5.271], [10.333, 1.455, 7.997], [9.36, 2.57, 0.191], [7.196, 9.961, 8.424], [7.777, 5.034, 9.781], [3.4, 5.178, 1.95], [7.743, 3.66, 2.352], [0.668, 9.972, 6.421], [9.672, 5.323, 4.169], [8.399, 0.837, 2.026], [6.416, 7.184, 10.055], [2.063, 9.929, 8.343], [8.622, 9.443, 5.917], [9.585, 5.41, 1.265], [1.143, 3.534, 5.21], [7.987, 7.351, 7.764], [6.86, 7.809, 5.338], [3.049, 1.772, 6.054], [5.579, 6.052, 3.793], [6.115, 1.21, 9.617], [10.423, 4.16, 9.291], [4.73, 5.514, 9.496], [2.846, 3.027, 3.389], [5.958, 5.126, 1.318], [5.374, 3.117, 2.67], [7.311, 9.14, 3.539]], "O": [[0.398, 0.439, 9.952], [9.84, 9.368, 8.416], [3.053, 7.71, 4.159], [9.645, 1.082, 5.429], [4.495, 7.68, 2.004], [6.836, 9.708, 0.824], [5.972, 5.616, 6.451], [9.306, 3.454, 6.217], [1.8, 9.483, 0.24], [2.207, 4.856, 9.413], [9.042, 7.357, 10.366], [2.477, 9.653, 2.719], [10.529, 9.694, 3.848], [7.727, 1.758, 7.3], [9.198, 8.688, 1.707], [4.17, 2.936, 8.504], [8.61, 0.392, 10.37], [7.215, 1.9, 4.28], [1.989, 7.204, 1.762], [7.745, 6.785, 2.459], [1.458, 2.668, 9.748], [4.846, 0.86, 4.295], [3.881, 8.365, 9.746], [5.252, 7.682, 7.651], [0.778, 6.704, 5.141], [1.448, 0.872, 4.079], [3.458, 9.74, 5.854], [2.427, 7.677, 6.755], [3.662, 0.401, 10.144], [0.544, 0.286, 1.61]], "Si": [[9.23, 4.485, 2.68], [9.255, 1.932, 6.782], [2.243, 4.418, 4.213], [8.47, 9.036, 7.63], [4.391, 2.549, 6.806], [6.797, 7.381, 3.687], [4.528, 1.731, 9.938], [3.812, 3.453, 2.012], [2.071, 2.166, 4.72], [2.912, 9.667, 9.748], [5.026, 5.154, 5.205], [7.978, 9.784, 2.074], [3.671, 4.225, 9.658], [2.41, 6.868, 5.371], [4.946, 7.275, 9.194], [8.943, 7.09, 1.313], [4.163, 0.468, 5.73], [8.306, 2.176, 3.096], [3.016, 8.151, 2.609], [10.092, 10.183, 5.359], [9.243, 4.329, 10.498], [10.527, 2.234, 9.546], [6.582, 0.826, 7.94], [1.072, 10.414, 3.033], [7.121, 10.502, 10.099], [7.936, 6.761, 9.362], [10.156, 3.733, 4.872], [6.542, 7.093, 6.817], [2.169, 9.297, 6.783], [4.843, 6.063, 2.228], [0.366, 10.505, 8.177], [5.642, 2.307, 4.185], [6.231, 5.488, 10.396]]}}, "structure_relaxed_by_dft": {"cubic_cell_side_angstrom": 10.665, "positions_angstrom": {"B": [[1.138, 3.999, 9.443], [7.639, 8.954, 4.958], [8.79, 1.32, 0.697], [2.13, 5.911, 2.196], [0.894, 10.498, 0.38], [0.258, 5.975, 4.116], [6.393, 3.943, 2.078]], "N": [[1.273, 5.43, 3.192], [5.195, 1.006, 6.962], [9.764, 2.957, 3.423], [5.16, 3.402, 5.459], [3.971, 3.058, 0.255], [3.275, 5.362, 5.278], [10.325, 1.462, 7.976], [9.361, 2.562, 0.191], [7.188, 9.937, 8.412], [7.783, 5.015, 9.769], [3.382, 5.18, 1.932], [7.728, 3.635, 2.33], [0.669, 9.957, 6.416], [9.642, 5.343, 4.167], [8.401, 0.825, 2.029], [6.433, 7.174, 10.038], [2.065, 9.929, 8.337], [8.615, 9.422, 5.909], [9.582, 5.394, 1.272], [1.129, 3.546, 5.213], [7.994, 7.327, 7.741], [6.846, 7.795, 5.331], [3.037, 1.77, 6.05], [5.576, 6.031, 3.786], [6.102, 1.202, 9.602], [10.417, 4.16, 9.278], [4.734, 5.517, 9.483], [2.816, 3.048, 3.388], [5.944, 5.105, 1.311], [5.352, 3.098, 2.649], [7.304, 9.122, 3.53]], "O": [[0.394, 0.453, 9.935], [9.834, 9.354, 8.414], [3.019, 7.71, 4.17], [9.622, 1.077, 5.422], [4.504, 7.676, 2.027], [6.824, 9.687, 0.819], [5.964, 5.598, 6.45], [9.276, 3.463, 6.225], [1.777, 9.462, 0.235], [2.216, 4.855, 9.347], [9.064, 7.325, 10.336], [2.494, 9.662, 2.711], [10.519, 9.674, 3.838], [7.71, 1.755, 7.3], [9.19, 8.68, 1.682], [4.177, 2.948, 8.473], [8.597, 0.397, 10.353], [7.193, 1.877, 4.272], [1.988, 7.217, 1.763], [7.74, 6.774, 2.448], [1.466, 2.666, 9.721], [4.815, 0.852, 4.274], [3.883, 8.356, 9.741], [5.257, 7.681, 7.642], [0.782, 6.669, 5.174], [1.448, 0.875, 4.084], [3.456, 9.716, 5.844], [2.439, 7.666, 6.784], [3.657, 0.398, 10.157], [0.553, 0.307, 1.61]], "Si": [[9.194, 4.486, 2.689], [9.234, 1.936, 6.772], [2.223, 4.441, 4.216], [8.47, 9.015, 7.619], [4.385, 2.545, 6.788], [6.789, 7.36, 3.682], [4.522, 1.728, 9.939], [3.788, 3.455, 2.011], [2.056, 2.181, 4.721], [2.907, 9.652, 9.746], [5.022, 5.137, 5.2], [7.967, 9.764, 2.067], [3.677, 4.231, 9.629], [2.413, 6.858, 5.398], [4.957, 7.271, 9.187], [8.947, 7.073, 1.302], [4.144, 0.464, 5.717], [8.295, 2.16, 3.101], [3.02, 8.15, 2.619], [10.078, 10.165, 5.353], [9.242, 4.317, 10.489], [10.52, 2.222, 9.535], [6.568, 0.812, 7.926], [1.078, 10.407, 3.031], [7.114, 10.48, 10.08], [7.949, 6.737, 9.337], [10.13, 3.765, 4.889], [6.541, 7.073, 6.807], [2.168, 9.285, 6.785], [4.833, 6.044, 2.222], [0.37, 10.497, 8.164], [5.622, 2.297, 4.165], [6.239, 5.48, 10.384]]}}, "notes_on_the_results": {"known_limit": "Over the 6 cells of amorphous Si₈₁B₁₉ oxynitride with 50% N, 8 of the 45 B atoms have only two neighbours. The learned potential's fast quench often leaves such atoms, so boron's coordination here, and the properties that depend on it, needn't be a real glass's."}, "run_times": ["melt and quench on the learned potential PET-MAD-S 1.6 (with VASP's single points, to correct its pressure), 6 runs (96 to 101 atoms): 6,659 to 8,350 s each on 4 vCPUs (AMD EPYC).", "r²SCAN+rVV10 relaxation in VASP, 6 runs (96 to 101 atoms): 214 to 578 s each on 16 vCPUs (AMD EPYC, Intel Xeon).", "r²SCAN response to a field in VASP, 4 runs (96 to 101 atoms): 630 to 1,357 s each on 16 vCPUs (AMD EPYC, Intel Xeon).", "r²SCAN+rVV10 force constants in VASP, 4 runs (96 to 101 atoms): 270 to 618 s each on 16 vCPUs (AMD EPYC, Intel Xeon).", "r²SCAN+rVV10 elastic constants in VASP, 6 runs (96 to 101 atoms): 465 to 1,030 s each on 16 vCPUs (AMD EPYC).", "HSE06 levels in VASP, 4 runs (96 to 101 atoms): 73 to 120 s each on 16 vCPUs (AMD EPYC).", "r²SCAN optical spectrum in VASP, 4 runs (96 to 101 atoms): 293 to 480 s each on 16 vCPUs (AMD EPYC, Intel Xeon).", "r²SCAN response to a field in VASP (again, by damped steps, as the Born charges had missed their sum rule) (101 atoms): 1,759 s on 16 vCPUs (AMD EPYC)."]}